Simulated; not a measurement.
{"material": "amorphous SiO₂/largely crystalline HfO₂ with an oxide layer of 75% Ba and 25% Sr", "family": "dipole layers between amorphous silica and largely crystalline hafnia", "design": {"dopant": "Sr", "codopant": "Ba", "share": 75}, "added_cations_1e14_per_cm2": {"Ba": 5.44, "Sr": 1.81}, "method": "Learned potentials made this structure. NEP89 quenched the two films, and PET-MAD relaxed them, and then, with every mass set to 25 u, melted the middle of the stack at 5000 K, held it at 3200 K for 4.5 ps, cooled it to 1400 K in 9 ps and then to 100 K, and relaxed it. r²SCAN at 500 eV (PAW, Γ point, dipole correction) then relaxed it for up to 12 steps, towards 0.12 eV/Å. Atoms tagged 0 stayed where the potentials put them, and those tagged 2 moved as one body. The undoped stacks' and crystalline oxides' values were calculated beforehand in the DFT code, with the same PAW files. A threshold shift is the vacuum step of a blank, which is the same stack with a layer of HfO₂, less this stack's.", "check_against_measurements": "This method missed its check: for six elements, differences between mean shifts were 0.32 V off, where 0.25 was allowed and predicting no change gives 0.44. That supports a large change's direction, and not its size. The other quantities are unchecked. No measured shift was compared for Ba. Measured with Sr alone, in other stacks: the most negative of five caps of unknown dose (Kirsch et al., Applied Physics Letters, 2008), whose shifts were 0.25 to 0.6 V in size (Sivasubramani et al., VLSI Symposium 2007).", "limits": "There is no silicon channel, gate metal or fixed charge, and the layer was put at the interface by hand. The potentials have no explicit long-range electrostatics. PET-MAD's energies favour large dipoles more than r²SCAN's do, so it probably exaggerates differences between layers. The slab's free faces can set its gap. The melt's height is fixed by an assumed volume for each oxide, which the added thickness mostly repeats.", "note": "This is one small glass. Its step scatters from glass to glass by 0.6 to 1.2 V, depending on the layer, so only the mean of many is a prediction. A state's shares are as the DFT code divides it among the atoms, and another division would give other shares.", "zero_of_the_shifts": "The blank only adds HfO₂ to HfO₂, which should shift nothing, yet its vacuum step lies 0.26 ± 0.05 V from that of the stack with no layer, for an unknown cause. So the zero of these shifts is unsure by about that much, and those from the blank were mostly more negative than the measured ones.", "threshold_shift_of_all_cells_V": {"mean": -1.369, "standard_error": 0.078, "cells": 128, "mean_from_the_stack_with_no_layer": -1.104}, "r2SCAN": {"vacuum_step_hafnia_less_silica_eV": -0.002, "slab_gap_eV": 3.702, "highest_filled_state_shares": {"O": 0.96, "Si": 0.0, "Hf": 0.04, "Ba": 0.0, "Sr": 0.0}, "lowest_empty_state_shares": {"O": 0.68, "Si": 0.24, "Hf": 0.01, "Ba": 0.07, "Sr": 0.01}, "threshold_shift_V": -0.794, "largest_force_left_eV_per_angstrom": 0.202, "dopants": {"Ba": {"effective_coordination_number": 5.35, "oxygen_bond_angstrom": 2.715, "share_of_its_oxygens_on_Si": 0.5, "share_of_its_oxygens_on_Hf": 0.5}, "Sr": {"effective_coordination_number": 5.66, "oxygen_bond_angstrom": 2.502, "share_of_its_oxygens_on_Si": 0.58, "share_of_its_oxygens_on_Hf": 0.42}}, "Si_O_Si_bridges": 44, "oxygens_on_one_Si": 8, "O_O_bonds": 0}, "structure_from_the_learned_potentials": {"cell_angstrom": [10.5, 10.5, 30.0], "elements": "O Si O O Si O O O Si O O O Si Si O O Si O O Si Si Si O O O O O O O Si Si O O Si O Si Si O Si O O O O O O O Si O O Si O Si O Si O Si O O O Si O O O Si O O Si Si O O O O O O Hf O O Hf O Hf O Hf O O Hf O O O O O O Hf O O Hf Hf O O Hf O Hf O O O O O O Hf Hf Hf O Hf O Hf Hf O Hf O O O O Hf O O O Hf Hf O O Hf O O O Hf O O Hf O O O Hf O O O Ba Ba O O O O Sr Ba O O Sr Ba O Ba O Ba", "tags": "1110100111100111100000000110110111001101000010001111101001101001000010112221222212112121221121211111221121111122211211221122122112221211122212211111111111111111", "positions_angstrom": [[7.679, 9.878, 12.71], [6.224, 10.132, 13.447], [5.933, 6.138, 9.439], [5.727, 4.44, 7.571], [2.746, 8.228, 11.164], [9.86, 3.636, 6.171], [4.069, 10.345, 7.91], [5.484, 8.673, 13.585], [1.216, 0.303, 11.83], [7.099, 4.066, 10.071], [2.787, 7.46, 12.567], [3.89, 1.062, 5.567], [5.192, 7.603, 6.355], [5.72, 1.694, 11.332], [0.562, 5.294, 10.334], [3.218, 5.711, 9.429], [1.611, 6.178, 9.505], [2.062, 2.992, 5.92], [9.553, 6.292, 6.329], [6.739, 4.906, 8.728], [4.602, 10.347, 6.364], [10.162, 10.208, 6.797], [0.714, 2.523, 8.107], [4.682, 3.587, 5.483], [3.867, 2.398, 7.826], [4.666, 8.426, 16.127], [1.978, 3.652, 11.442], [0.279, 1.008, 6.0], [8.888, 2.256, 9.403], [8.483, 8.629, 9.613], [3.622, 2.554, 6.206], [1.611, 7.631, 10.176], [4.525, 2.831, 11.668], [5.721, 7.856, 15.033], [6.201, 0.14, 6.532], [4.479, 6.776, 9.199], [8.481, 8.654, 11.985], [0.498, 1.197, 10.59], [4.22, 1.172, 8.852], [3.086, 1.518, 9.984], [7.399, 4.626, 5.595], [4.439, 8.884, 5.657], [8.222, 4.952, 8.042], [5.248, 6.187, 5.56], [5.589, 1.279, 9.74], [1.017, 6.368, 8.036], [5.783, 4.693, 5.978], [9.318, 7.638, 8.665], [9.081, 7.721, 13.105], [0.487, 4.396, 11.7], [2.301, 1.386, 12.502], [2.941, 2.357, 11.379], [0.4, 10.193, 13.055], [8.778, 4.847, 6.495], [5.372, 0.493, 12.343], [7.301, 9.563, 7.035], [8.658, 9.953, 6.256], [0.46, 5.064, 13.126], [2.324, 9.76, 11.215], [10.303, 7.266, 7.42], [7.243, 2.193, 11.627], [10.142, 0.188, 8.351], [4.367, 7.405, 7.726], [8.251, 3.052, 10.659], [7.586, 9.566, 8.637], [0.325, 8.695, 6.767], [10.347, 1.604, 9.118], [0.586, 2.57, 6.492], [9.499, 3.634, 11.517], [6.732, 8.081, 6.632], [7.565, 7.899, 10.794], [4.213, 7.868, 10.4], [8.825, 9.421, 22.503], [5.326, 6.698, 22.702], [1.827, 8.172, 24.088], [8.283, 1.436, 18.288], [3.568, 1.777, 24.511], [0.072, 0.336, 22.981], [5.319, 4.169, 22.505], [0.073, 5.585, 22.988], [1.668, 6.84, 18.223], [5.328, 8.172, 24.092], [3.288, 5.35, 20.849], [5.193, 1.568, 18.095], [7.074, 0.334, 22.989], [3.656, 0.376, 20.953], [7.072, 1.774, 24.517], [5.466, 4.299, 18.154], [0.076, 9.468, 24.455], [1.824, 6.698, 22.7], [0.626, 8.459, 20.125], [8.913, 5.067, 20.164], [1.822, 1.448, 22.696], [10.165, 0.232, 20.689], [8.82, 2.921, 24.092], [1.934, 10.138, 20.11], [2.11, 3.979, 18.572], [8.444, 4.305, 18.447], [5.398, 1.187, 20.132], [7.239, 8.028, 15.57], [1.82, 2.92, 24.089], [7.079, 9.468, 24.465], [9.308, 6.823, 19.31], [6.774, 2.827, 20.076], [3.575, 7.028, 24.511], [8.999, 9.099, 18.193], [4.013, 2.884, 20.167], [5.284, 4.594, 20.14], [1.712, 3.572, 20.448], [10.403, 7.603, 17.512], [0.072, 1.773, 24.513], [3.574, 5.585, 22.986], [8.825, 6.698, 22.701], [3.069, 2.002, 18.228], [1.906, 6.869, 20.176], [8.823, 1.451, 22.699], [9.03, 8.748, 20.154], [10.044, 6.172, 16.239], [3.578, 9.47, 24.463], [0.077, 7.026, 24.516], [0.429, 5.488, 20.862], [8.736, 1.669, 20.18], [5.331, 9.419, 22.506], [5.324, 1.447, 22.703], [7.066, 5.36, 20.912], [8.827, 8.172, 24.089], [7.073, 5.584, 22.99], [10.077, 3.209, 20.265], [7.281, 8.101, 20.708], [3.573, 0.334, 22.986], [7.063, 4.216, 24.466], [1.83, 9.419, 22.502], [5.091, 6.57, 19.459], [5.32, 2.922, 24.091], [5.469, 9.754, 19.36], [3.191, 8.339, 20.446], [5.332, 8.219, 20.524], [8.814, 4.171, 22.508], [7.077, 7.024, 24.517], [1.82, 4.169, 22.506], [7.011, 3.041, 17.752], [0.065, 4.216, 24.462], [3.569, 4.219, 24.463], [7.224, 0.45, 20.903], [4.647, 5.762, 12.359], [0.036, 3.654, 16.92], [5.43, 6.277, 14.674], [2.623, 10.45, 18.28], [7.78, 3.352, 16.01], [2.272, 2.112, 16.481], [0.739, 7.313, 13.931], [2.724, 10.244, 15.565], [6.473, 0.29, 14.866], [1.684, 1.697, 19.776], [6.591, 9.834, 17.281], [3.973, 6.069, 17.144], [0.602, 8.763, 16.039], [9.125, 10.139, 14.965], [9.412, 9.339, 10.772], [8.104, 5.56, 14.729]]}, "structure_after_r2SCAN": {"cell_angstrom": [10.5, 10.5, 30.0], "elements": "O Si O O Si O O O Si O O O Si Si O O Si O O Si Si Si O O O O O O O Si Si O O Si O Si Si O Si O O O O O O O Si O O Si O Si O Si O Si O O O Si O O O Si O O Si Si O O O O O O Hf O O Hf O Hf O Hf O O Hf O O O O O O Hf O O Hf Hf O O Hf O Hf O O O O O O Hf Hf Hf O Hf O Hf Hf O Hf O O O O Hf O O O Hf Hf O O Hf O O O Hf O O Hf O O O Hf O O O Ba Ba O O O O Sr Ba O O Sr Ba O Ba O Ba", "tags": "1110100111100111100000000110110111001101000010001111101001101001000010112221222212112121221121211111221121111122211211221122122112221211122212211111111111111111", "positions_angstrom": [[8.073, 9.902, 12.777], [6.562, 10.032, 13.388], [5.958, 6.169, 9.42], [5.727, 4.44, 7.571], [2.777, 8.209, 11.174], [9.86, 3.636, 6.171], [4.069, 10.345, 7.91], [6.002, 8.48, 13.479], [1.212, 0.186, 11.686], [7.11, 4.086, 10.086], [3.104, 7.783, 12.675], [3.89, 1.062, 5.567], [5.192, 7.603, 6.355], [5.785, 1.556, 11.314], [0.642, 4.934, 10.129], [3.266, 5.666, 9.347], [1.637, 6.017, 9.492], [2.062, 2.992, 5.92], [9.553, 6.292, 6.329], [6.739, 4.906, 8.728], [4.602, 10.347, 6.364], [10.162, 10.208, 6.797], [0.714, 2.523, 8.107], [4.682, 3.587, 5.483], [3.867, 2.398, 7.826], [5.254, 8.223, 16.008], [2.007, 3.488, 11.55], [0.279, 1.008, 6.0], [8.893, 2.279, 9.368], [8.492, 8.643, 9.605], [3.622, 2.554, 6.206], [1.62, 7.251, 10.525], [4.581, 2.615, 11.743], [6.345, 7.695, 14.948], [6.201, 0.14, 6.532], [4.479, 6.776, 9.199], [8.695, 8.629, 11.964], [0.482, 1.215, 10.577], [4.22, 1.172, 8.852], [3.095, 1.494, 9.974], [7.399, 4.626, 5.595], [4.439, 8.884, 5.657], [8.222, 4.952, 8.042], [5.248, 6.187, 5.56], [5.609, 1.236, 9.704], [1.017, 6.368, 8.036], [5.783, 4.693, 5.978], [9.318, 7.638, 8.665], [9.224, 7.444, 12.837], [0.546, 4.293, 11.644], [2.363, 1.142, 12.441], [2.999, 2.235, 11.428], [0.409, 10.013, 12.877], [8.778, 4.847, 6.495], [5.619, 0.251, 12.243], [7.301, 9.563, 7.035], [8.658, 9.953, 6.256], [0.547, 5.095, 13.0], [2.187, 9.663, 10.859], [10.303, 7.266, 7.42], [7.286, 2.126, 11.572], [10.142, 0.188, 8.351], [4.367, 7.405, 7.726], [8.266, 3.041, 10.649], [7.586, 9.566, 8.637], [0.325, 8.695, 6.767], [10.347, 1.604, 9.118], [0.586, 2.57, 6.492], [9.498, 3.601, 11.546], [6.732, 8.081, 6.632], [7.57, 8.007, 10.821], [4.192, 7.91, 10.317], [9.56, 9.322, 22.078], [6.06, 6.599, 22.278], [2.561, 8.073, 23.664], [9.132, 1.336, 17.862], [4.302, 1.677, 24.087], [0.807, 0.236, 22.557], [6.053, 4.069, 22.081], [0.807, 5.485, 22.564], [2.287, 6.744, 17.825], [6.062, 8.072, 23.668], [4.004, 5.254, 20.415], [5.989, 1.425, 17.751], [7.808, 0.235, 22.565], [4.364, 0.298, 20.545], [7.806, 1.674, 24.092], [6.211, 4.14, 17.725], [0.81, 9.368, 24.031], [2.558, 6.598, 22.276], [1.296, 8.388, 19.658], [9.611, 4.956, 19.721], [2.557, 1.349, 22.272], [10.954, 0.166, 20.331], [9.554, 2.821, 23.668], [2.649, 10.064, 19.709], [2.899, 3.901, 18.16], [9.131, 4.264, 17.949], [6.14, 1.071, 19.787], [7.852, 7.939, 15.414], [2.554, 2.821, 23.665], [7.813, 9.368, 24.041], [9.958, 6.754, 18.983], [7.592, 2.68, 19.646], [4.31, 6.929, 24.087], [9.55, 9.067, 17.951], [4.782, 2.78, 19.756], [6.016, 4.5, 19.711], [2.466, 3.494, 20.032], [11.011, 7.645, 17.237], [0.807, 1.674, 24.088], [4.308, 5.486, 22.562], [9.559, 6.599, 22.277], [3.846, 1.889, 17.824], [2.569, 6.799, 19.771], [9.557, 1.352, 22.275], [9.649, 8.662, 19.882], [10.673, 6.222, 15.94], [4.312, 9.371, 24.039], [0.811, 6.926, 24.092], [1.139, 5.387, 20.439], [9.513, 1.556, 19.764], [6.065, 9.319, 22.082], [6.058, 1.348, 22.278], [7.789, 5.221, 20.486], [9.561, 8.072, 23.665], [7.807, 5.484, 22.566], [10.817, 3.136, 19.752], [7.945, 7.92, 20.44], [4.307, 0.235, 22.562], [7.798, 4.117, 24.042], [2.564, 9.32, 22.078], [5.815, 6.445, 19.032], [6.054, 2.823, 23.667], [6.15, 9.634, 19.09], [3.883, 8.236, 20.044], [6.009, 8.056, 20.177], [9.549, 4.071, 22.084], [7.812, 6.925, 24.093], [2.555, 4.07, 22.082], [7.762, 2.861, 17.367], [0.8, 4.117, 24.038], [4.303, 4.12, 24.039], [8.017, 0.293, 20.47], [5.328, 6.266, 12.252], [0.842, 3.689, 16.6], [6.078, 6.121, 14.561], [3.385, 10.354, 17.886], [8.589, 2.869, 15.59], [3.04, 2.032, 16.092], [0.901, 7.451, 13.772], [3.398, 10.042, 15.26], [6.619, 0.222, 14.799], [2.435, 1.624, 19.349], [7.163, 9.664, 17.056], [4.534, 5.821, 16.821], [1.075, 8.913, 15.81], [9.581, 10.713, 15.014], [9.531, 9.302, 10.678], [8.69, 5.372, 14.587]]}, "run_times": ["melt and quench of 2 cells with the learned potential PET-MAD, 64 runs (160 atoms): 3,698 to 8,943 s each on 4 vCPUs (AMD EPYC, Intel Xeon).", "r²SCAN relaxation, 128 runs (160 atoms): 133 to 767 s each on 16 vCPUs (AMD EPYC, Intel Xeon).", "HSE06 single point, 4 runs (160 atoms): 456 to 1,087 s each on 16 vCPUs (AMD EPYC, Intel Xeon)."]}